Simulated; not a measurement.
{"formula": "Fe2MnAl", "space_group": "I4mm", "property": "surface energy and work function", "of": {"face": "(1 0 1)", "terminations": ["half a plane of Mn, with Fe at 0.83 Å beneath it as cut", "half a plane of Mn, with Fe at 0.81 Å beneath it as cut"]}, "method": {"name": "r²SCAN on a slab", "program": "dft", "known_error": "In our r²SCAN tests on four faces of Fe and Ni, work functions were 0.25 to 1.0 eV too low, and Fe's mean surface energy matched measurement; other magnets' are untested."}, "notes": ["The slab was started in the crystal's magnetic order, and no other was tried at the face.", "The surface stress is rough: in our test on one face of a metal, it went from 0.8 to 1.9 N/m with the mesh and the thickness.", "The moments are sizes, for each element's outermost atoms, however deep those lie. Each is within a sphere whose radius is about 0.4 of its atom's shortest bond, so a change in that bond at the face changes the value by that alone.", "The cut leaves half of one plane on each side, and a face that ends in a whole plane can have very different values.", "The cut breaks 25.9 Fe–Mn (2.63 to 2.66 Å), 13.0 Fe–Al (2.64 to 2.65 Å), 13.0 Fe–Fe (2.56 Å) and 13.0 Mn–Al (2.56 Å) bonds per nm², for the two new faces together.", "The slab's two sides differ, so its energy and stress are their means, and any pair of numbers is in the order of the terminations.", "The slab is bare and stoichiometric. A learned potential (PET-OMat) chose its cut and starting positions, from which r²SCAN relaxed it. A reconstruction may have been missed, and no other thickness was tried.", "The remaining notes are on the crystal's structure and ground state.", "r²SCAN puts the magnetic metals Cr, Fe and Co too low in energy beside many of their compounds, so one that has been made can seem unstable, most of all where that element is among its competing phases.", "A non-collinear magnetic order, of which none was calculated, may be lower.", "r²SCAN can give a metal moments that are too large, or that the real one lacks, and can choose the wrong order."], "caution": "The crystal's structure or ground state is in some doubt; see the notes after the results.", "structure": {"cell": {"a": 3.622, "c": 7.716}, "sites": [["Fe", "4b", 0, 0.5, 0], ["Mn", "2a", 0, 0, 0.2472], ["Al", "2a", 0, 0, 0.7484]], "relaxed_in": "r²SCAN", "starting_structure": "a calculated one from the Materials Project", "slab": {"atoms": 64, "thickness_A": 13.1, "surface_cell": {"a": 3.62, "b": 17.05, "gamma": 90.0}}}, "values": {"mean_surface_energy_J_per_m2": 2.14, "work_function_eV": [3.83, 3.71], "mean_tensile_surface_stress_averaged_over_directions_N_per_m": 1.8, "outer_atoms_move_out_from_slab_middle_A": [{"Mn": 0.16}, {"Mn": 0.1}], "moment_within_spheres_of_topmost_atoms_μB": [{"Mn": 4.21, "Fe": {"least": 2.26, "greatest": 2.84}}, {"Mn": 4.0, "Fe": {"least": 2.45, "greatest": 2.86}}], "their_moment_within_spheres_in_the_crystal_μB": [{"Mn": 3.38, "Fe": 2.53}, {"Mn": 3.38, "Fe": 2.53}]}, "ground_state": {"method": "r²SCAN", "program": "dft", "energy_above_hull_meV_per_atom": 80, "magnetic_order": "antiferromagnetic"}, "notes_on_the_results": {"notes": ["Another cut of this face gives 2.18 J/m², as the mean of its two sides.", "Another cut of this face gives 2.2 J/m², as the mean of its two sides.", "Another cut of this face gives 2.14 J/m², as the mean of its two sides.", "The remaining notes are on the crystal's structure and ground state.", "The crystal's structure is within 0.1 Å of space group I4/mmm.", "The crystal's relaxation began in space group Fm-3m with 4 atoms in the primitive cell, and didn't keep that symmetry.", "Another structure of this formula, one from the Materials Project in space group F-43m, lies 71 meV per atom below the crystal."]}, "run_times": {"this_property": ["The learned potential PET-OMat, first guess at the structure, which DFT may not use (8 atoms): 7 s on 4 vCPUs (AMD EPYC).", "The learned potential PET-OMat, screening and relaxations of candidate slabs, 3 runs (at most 96 atoms): from 28 s (1 face) to 3.1 min (13 faces) on 16 vCPUs, summing to 4.5 min.", "r²SCAN relaxation in a fixed cell, 7 runs (spin-polarised, cell with vacuum): from 2.2 min (16 atoms, 100 k-points, 4 steps) to 4.1 h (64 atoms, 30 k-points, 11 steps) on 16 vCPUs, summing to 4.8 h.", "r²SCAN single point, 10 runs (spin-polarised): from 71 s (8 atoms, 2,025 k-points) to 17 min (32 atoms, 105 k-points, cell with vacuum) on 16 vCPUs, summing to 58 min.", "r²SCAN single point (64 atoms, 60 k-points, spin-polarised, cell with vacuum): 20 min on 32 vCPUs (AMD EPYC).", "Together these used 104 vCPU-hours.", "These runs were for 7 cuts of its faces together."]}}